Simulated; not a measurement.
{"formula": "CsTeF5", "space_group": "Pnma", "property": "lattice thermal conductivity", "of": {"temperature_K": 600}, "method": {"name": "the phonons' Boltzmann equation with three-phonon, four-phonon and isotope scattering, and wave-like tunnelling between branches, on forces from r²SCAN", "program": "The DFT code, phono3py 4.13 and FourPhonon 1.3, with our own scripts for the force constants", "known_error": "In our tests near 300 K, some in PBEsol, crystals that were too anharmonic for this method or had imaginary modes came out at 0.3 to 4 times the measured value."}, "notes": ["The crystal is taken as perfectly ordered, and any mixing of its elements on one kind of site, as in a solid solution, would usually lower the conductivity, and greatly if their masses differ widely.", "An element's sites are numbered in the order in which the structure lists them.", "Wavevectors q are in the reciprocal axes of the conventional cell.", "The values leave out spin–orbit coupling.", "The remaining notes are on the crystal's structure and ground state.", "The gap of a halide in r²SCAN is typically 25 to 35% too narrow, by our tests."], "caution": "Some of these results are doubtful; see the notes after them.", "structure": {"cell": {"a": 10.187, "b": 6.659, "c": 8.269}, "sites": [["Cs", "4c", 0.1693, 0.25, 0.1344], ["Te", "4c", 0.069, 0.25, 0.6381], ["F", "4c", 0.2496, 0.25, 0.6937], ["F", "8d", 0.0702, 0.0382, 0.8071], ["F", "8d", 0.136, 0.0468, 0.4809]], "relaxed_in": "r²SCAN", "starting_structure": "a calculated one from the Materials Project"}, "values": {"conductivity_W_per_m_K": null}, "ground_state": {"method": "r²SCAN", "program": "dft", "energy_above_hull_meV_per_atom": 0, "magnetic_order": "none"}, "notes_on_the_results": {"notes": ["The conductivity isn't settled, since at 600 K the calculated widths of its phonons are on average 35.6% of their frequencies, counting none as over 100%, and we trust this perturbation theory only up to 8%. Without four-phonon scattering, whose calculated rates are unsure once they are so high, the mean width would be 10.7%. The fitted force constants give no imaginary phonon.", "The solution itself came to 0.46 W/(m K), as a mean over directions. That and the figures below may be far off, and count as no values. In our tests, crystals that were too anharmonic mostly came out at 0.4 to 0.9 times their measured conductivities, but CuI at 4 times. The force constants were fitted to the forces in 50 randomly displaced supercells, with Born charges found by perturbation theory with r²SCAN.", "By direction, the solution came to 0.35 W/(m K) along a, 0.54 along b and 0.48 along c.", "The heat capacity is 1.99 MJ/(m³ K). In displacements as large as classical thermal motion's, the cubic forces are 28% of the harmonic ones. The strongest bonds set that figure, which says little of a loosely held atom. Over all the modes, most of which carry little heat, the phonons' widths are on average 35.6% of their frequencies, and would be 10.7% without four-phonon scattering. Four-phonon collisions make 44% of the scattering of those that carry the heat.", "Half of the heat is carried by phonons below 22 cm⁻¹, and nine tenths below 453, in a spectrum that reaches 618 and whose widest gap runs from 337 to 421. Half is carried by free paths of over 1.6 nm, in modes that hold 0.96% of the heat capacity. Half is carried by phonons that are faster than 1.2 km/s, and half by those that live longer than 1.2 ps. These medians follow whichever modes still carry the heat, so more scattering can raise them.", "By frequency, in steps of 100 cm⁻¹ from zero, the shares of the heat are 81, 1, 6, 1, 6 and 5%, with 1% above 600. By branch, counted from the lowest at each wavevector, the first 6 carry 29, 15, 15, 7, 3 and 3%, and the other 78 together 29%.", "These are the 8 modes with the largest shares of the heat on this mesh of 175 wavevectors, each with its number of equivalent wavevectors, its frequency, speed and lifetime, and their joint share: branch 1 at q = (1/5, 1/7, 0), ×4, 8 cm⁻¹, 1.2 km/s, 9.1 ps, 3.8%; branch 1 at q = (0, 1/7, 0), ×2, 10 cm⁻¹, 1.4 km/s, 10.0 ps, 3.2%; branch 1 at q = (1/5, 0, 0), ×2, 7 cm⁻¹, 1.1 km/s, 17 ps, 3.0%; branch 1 at q = (1/5, 1/7, 1/5), ×8, 13 cm⁻¹, 1.2 km/s, 3.5 ps, 2.9%; branch 3 at q = (0, 1/7, 0), ×2, 16 cm⁻¹, 2.2 km/s, 3.0 ps, 2.6%; branch 3 at q = (1/5, 0, 0), ×2, 11 cm⁻¹, 1.7 km/s, 5.5 ps, 2.5%; branch 3 at q = (0, 0, 1/5), ×2, 20 cm⁻¹, 2.2 km/s, 2.5 ps, 2.4%; branch 1 at q = (0, 0, 1/5), ×2, 9 cm⁻¹, 1.1 km/s, 7.7 ps, 2.1%. The modes nearest Γ also stand for the longer waves that the mesh misses, so their shares, and those of the lowest frequencies, depend on the mesh. The four-phonon rates are sampled at random, so the lifetime and share of a mode that is scattered mostly that way can be far off.", "It would be 25% higher without four-phonon scattering, the same with one isotope of each element, and the same by relaxation times. Tunnelling between modes gives 81% of it, or 0.37 W/(m K), which is left out of the shares of the heat above. Our own correction for the longest sound waves, which phono3py's mesh samples poorly, gives 3% of the conductivity. In grains of 100 nm, whose walls scatter every phonon, it is 0.45 W/(m K), or 98% as much. That includes 0.37 W/(m K) of tunnelling, which was calculated again with the walls' scattering added to the modes' widths. Of the heat in those grains, tunnelling aside, half is carried below 23 cm⁻¹ and nine tenths below 460, and the lowest three branches carry 58%. With tunnelling, the conductivity within such a grain is 0.35 W/(m K) along a, 0.54 along b and 0.48 along c. Tunnelling isn't calculated again for the mean values without four-phonon scattering and with one isotope of each element, but is held at 0.37 W/(m K).", "By the fitted force constants, the lowest optical mode at Γ is 25 cm⁻¹, moving the atoms mostly along c, with 45% of its kinetic energy on Cs, 34% on Te and 21% on F (10% on F2); and the lowest mode of the waves that double the cell, at q = (1/2, 0, 0), is 17 cm⁻¹, moving the atoms mostly along c, with 40% of its kinetic energy on Cs, 35% on Te and 25% on F (10% on F2). Under 40 cm⁻¹ the fit can be off by tens of cm⁻¹, and can hide a weak instability. A mode can be low because its atoms are heavy, so these shares needn't show which atom is held most loosely.", "At 600 K its phonons are strongly damped. Heat then also shifts their frequencies, which is left out, and can change the value by a third or more.", "A separate calculation of its harmonic spectrum, by frozen waves, found no imaginary mode at its own wavevectors."]}, "run_times": {"this_property": ["Drawing of randomly displaced supercells: 2 s on 4 vCPUs (AMD EPYC).", "r²SCAN single point, 54 runs: from 8 s (84 atoms, 2 k-points) to 48 s (140 atoms, 6 k-points) on 16 vCPUs (AMD EPYC), summing to 16 min.", "r²SCAN DFPT permittivity and Born charges with their ground state (28 atoms, 24 k-points, further k-points of its own for the field's response): 24 s on 16 vCPUs (AMD EPYC).", "phono3py and FourPhonon, phonon Boltzmann transport with three-phonon scattering and randomly sampled four-phonon processes, after a fit of force constants to given forces (28 atoms, 175 three-phonon q-points): 6.0 min on 16 vCPUs (AMD EPYC).", "Together these used 6.0 vCPU-hours."]}}